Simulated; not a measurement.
{"formula": "SnTe2S6", "space_group": "C2/m", "property": "infrared spectrum", "method": {"name": "r²SCAN+rVV10, from the harmonic vibrations at Γ and the Born charges, with the response to a field in r²SCAN", "program": "dft", "known_error": "In our tests of r²SCAN on 200 measured infrared and Raman lines of 41 crystals, half of the frequencies were within 1.6% and nine in ten within 7%, soft ones worst, but no intensity was compared with a measurement."}, "notes": ["By symmetry, the optical modes are 8Ag + 4Bg, seen in Raman spectra alone; and 4Au + 8Bu, seen in infrared spectra alone.", "Only a few kinds of bond are examined in naming a mode's motion, so it may also stretch others.", "The lines are at their harmonic, transverse frequencies, and a negative one is imaginary. Stability away from Γ wasn't calculated. Intensities are areas, averaged over directions and for a mole of the formula as it's written. A relative one has the largest as 100, and is null where symmetry forbids the line. Brackets give the direction of the field that is absorbed. Only the main shares of the kinetic energy are given.", "The values leave out spin–orbit coupling.", "The remaining notes are on the crystal's structure and ground state.", "Without spin–orbit coupling, a narrow gap in r²SCAN+rVV10 of a compound of Sb, Te, Hg or Tl can be too wide as well as too narrow."], "caution": "Some of these results are doubtful; see the notes after them.", "structure": {"cell": {"a": 16.111, "b": 3.753, "c": 7.366, "beta": 100.21}, "sites": [["Sn", "2a", 0, 0, 0], ["Te", "4i", 0.3361, 0, 0.6772], ["S", "4i", 0.1585, 0, 0.0524], ["S", "4i", 0.1547, 0, 0.5658], ["S", "4i", 0.4973, 0, 0.7528]], "relaxed_in": "r²SCAN+rVV10", "starting_structure": "a calculated one from the Alexandria database"}, "values": {"infrared_active_lines": 12, "strongest_line_cm-1": null, "as_calculated_for_the_unstable_structure": {"strongest_line_cm-1": 36, "its_intensity_km_per_mol": 3104, "total_intensity_km_per_mol": 7753, "highest_polar_longitudinal_frequency_cm-1": 332, "lines": [{"frequency_cm-1": -65, "symmetry": "Bg", "relative_intensity": null, "raman_active": true, "kinetic_energy": "Te 57%, S 43%", "motion": "stretches Te–S"}, {"frequency_cm-1": 36, "symmetry": "Au (∥ b)", "relative_intensity": 100, "raman_active": false, "kinetic_energy": "Te 51%, S 42%", "motion": "stretches Te–S"}, {"frequency_cm-1": 51, "symmetry": "Ag", "relative_intensity": null, "raman_active": true, "kinetic_energy": "Te 64%, S 36%"}, {"frequency_cm-1": 62, "symmetry": "Bu (⊥ b)", "relative_intensity": 0, "raman_active": false, "kinetic_energy": "Sn 47%, S 28%, Te 25%"}, {"frequency_cm-1": 80, "symmetry": "Bg", "relative_intensity": null, "raman_active": true, "kinetic_energy": "S 58%, Te 42%"}, {"frequency_cm-1": 88, "symmetry": "Au (∥ b)", "relative_intensity": 32, "raman_active": false, "kinetic_energy": "Sn 55%, S 42%"}, {"frequency_cm-1": 98, "symmetry": "Ag", "relative_intensity": null, "raman_active": true, "kinetic_energy": "Te 65%, S 35%", "motion": "stretches Te–S"}, {"frequency_cm-1": 122, "symmetry": "Bu (⊥ b)", "relative_intensity": 52, "raman_active": false, "kinetic_energy": "S 60%, Sn 40%"}, {"frequency_cm-1": 154, "symmetry": "Bu (⊥ b)", "relative_intensity": 39, "raman_active": false, "kinetic_energy": "Te 48%, S 39%"}, {"frequency_cm-1": 155, "symmetry": "Ag", "relative_intensity": null, "raman_active": true, "kinetic_energy": "S 74%, Te 26%"}, {"frequency_cm-1": 200, "symmetry": "Bg", "relative_intensity": null, "raman_active": true, "kinetic_energy": "S 99%", "motion": "stretches Sn–S"}, {"frequency_cm-1": 215, "symmetry": "Au (∥ b)", "relative_intensity": 4, "raman_active": false, "kinetic_energy": "S 84%, Sn 16%", "motion": "stretches Sn–S"}, {"frequency_cm-1": 217, "symmetry": "Ag", "relative_intensity": null, "raman_active": true, "kinetic_energy": "S 86%", "motion": "stretches Te–S"}, {"frequency_cm-1": 228, "symmetry": "Bu (⊥ b)", "relative_intensity": 14, "raman_active": false, "kinetic_energy": "S 86%", "motion": "stretches Te–S"}, {"frequency_cm-1": 229, "symmetry": "Au (∥ b)", "relative_intensity": 2, "raman_active": false, "kinetic_energy": "S 99%", "motion": "stretches Te–S"}, {"frequency_cm-1": 234, "symmetry": "Bg", "relative_intensity": null, "raman_active": true, "kinetic_energy": "S 100%", "motion": "stretches Te–S"}, {"frequency_cm-1": 248, "symmetry": "Bu (⊥ b)", "relative_intensity": 0, "raman_active": false, "kinetic_energy": "S 86%"}, {"frequency_cm-1": 264, "symmetry": "Ag", "relative_intensity": null, "raman_active": true, "kinetic_energy": "S 97%", "motion": "stretches Te–S"}, {"frequency_cm-1": 277, "symmetry": "Bu (⊥ b)", "relative_intensity": 0, "raman_active": false, "kinetic_energy": "S 86%"}, {"frequency_cm-1": 284, "symmetry": "Ag", "relative_intensity": null, "raman_active": true, "kinetic_energy": "S 83%, Te 17%", "motion": "stretches Te–S"}, {"frequency_cm-1": 289, "symmetry": "Ag", "relative_intensity": null, "raman_active": true, "kinetic_energy": "S 94%", "motion": "stretches Sn–S and Te–S"}, {"frequency_cm-1": 294, "symmetry": "Ag", "relative_intensity": null, "raman_active": true, "kinetic_energy": "S 95%"}, {"frequency_cm-1": 303, "symmetry": "Bu (⊥ b)", "relative_intensity": 1, "raman_active": false, "kinetic_energy": "S 74%, Sn 22%", "motion": "stretches Sn–S"}, {"frequency_cm-1": 323, "symmetry": "Bu (⊥ b)", "relative_intensity": 4, "raman_active": false, "kinetic_energy": "S 72%, Te 19%", "motion": "stretches Te–S"}]}}, "ground_state": {"method": "r²SCAN+rVV10", "program": "dft", "energy_above_hull_meV_per_atom": 63, "magnetic_order": "none"}, "notes_on_the_results": {"notes": ["No line or strength counts as a value, since the structure is unstable.", "The Born charges, as means over directions and each element's atoms, are 4.27 for Sn, 5.70 for Te and −2.61 for S. A line's dipole needn't follow from the mean Born charges, since their principal values run from 1.02 to 7.00 for Sn, from 1.57 to 8.88 for Te and from −4.75 to −0.50 for S.", "An imaginary frequency means that in r²SCAN+rVV10 the crystal would distort along that vibration. Moving the atoms along the vibration at 65i cm⁻¹ would lower the space group to P-1."]}, "run_times": {"this_property": ["r²SCAN+rVV10 finite-difference Γ-point phonons with their ground state (9 atoms, 120 k-points): 1.8 min on 16 vCPUs (Intel Xeon).", "r²SCAN DFPT permittivity and Born charges with their ground state (9 atoms, 120 k-points, further k-points of its own for the field's response): 57 s on 16 vCPUs (AMD EPYC).", "Together these used 44 vCPU-minutes."]}}